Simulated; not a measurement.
{"formula": "AgIn3P2Se2", "space_group": "P-4m2", "property": "point defect", "of": {"defect": "F on Se's site"}, "method": {"name": "r²SCAN+rVV10 supercell at one k-point, searched from several starting structures in PBEsol, corrected for its size, and set against HSE06's band edges", "program": "VASP 6.6.1, with our DFT code for the band edges and the permittivity, and pydefect 0.10.1 for the correction"}, "notes": ["Charges from +1 to −1 were calculated, in a supercell of 64 atoms whose images lie 11.8 Å apart. There, at one mean-value k-point, away from Γ, VASP relaxed eleven defect structures with PBEsol, and then, with r²SCAN+rVV10, the best at each charge that the defect held. A relaxation stops, often at its first step in the second functional, once it is predicted to gain under 4 meV more in the first or 8 meV in the second, and that gain is counted. One that runs out of steps may have up to 50 meV left. The size correction (after Kumagai and Oba) uses a static permittivity of 10.3 to 11.2 by axis, from our DFT code's perturbation theory with r²SCAN. That functional gives this crystal a direct gap of only 0.47 eV, so the permittivity is a rough one, from a coarse k-mesh that avoids the points of high symmetry.", "F₂ is taken as no richer than at 1000 K and 1 bar, and all else is at 0 K.", "The remaining notes are on the crystal's structure and ground state.", "r²SCAN+rVV10 puts Cu's and Ag's filled d levels too high, so such a compound's gap is typically 0.6 to 1.1 eV too narrow, and can close."], "caution": "Some of these results are doubtful; see the notes after them.", "structure": {"cell": {"a": 4.175, "c": 12.172}, "sites": [["Ag", "1a", 0, 0, 0], ["In", "1d", 0, 0, 0.5], ["In", "2f", 0.5, 0.5, 0.2597], ["P", "2g", 0, 0.5, 0.3795], ["Se", "2g", 0, 0.5, 0.8686]], "relaxed_in": "r²SCAN+rVV10", "starting_structure": "a calculated one, made by putting other elements into a structure from the Materials Project or the Crystallography Open Database and relaxing it with the learned potential PET-OMat"}, "values": {"host_band_gap_eV": 0.94, "stable_charges": [1, -1], "further_charges_may_be_stable": true, "transition_levels": [{"charges": "+1/-1", "above_valence_band_eV": 0.9, "below_conduction_band_eV": 0.04}], "formation_energy_with_fermi_level_at_valence_band_top_eV": {"+1": 0.62, "-1": 2.42}, "formation_energy_with_fermi_level_in_mid_gap_eV": 1.09, "growth_for_these_energies": {"favours_the_defect": "most", "chemical_potentials_from_elements_at_0_K_eV": {"F": -3.56, "Se": -0.7}, "in_equilibrium_with": ["the phases into which the crystal would decompose, in its place", "elemental Ag", "solid AgP₂ from the Materials Project", "solid InP from the Materials Project", "solid AgIn₅Se₈ (structure by analogy)", "solid InF₃ from the Materials Project"]}}, "ground_state": {"method": "r²SCAN+rVV10", "program": "our DFT code", "energy_above_hull_meV_per_atom": 12, "magnetic_order": "none"}, "notes_on_the_results": {"notes": ["Aligned by the mean electrostatic potential, HSE06's valence-band top lies 0.33 eV below r²SCAN+rVV10's, and its conduction-band bottom 0.18 eV above r²SCAN+rVV10's, whose gap is 0.43 eV with the supercell's settings. Unless it is said below, a deep level stays put while those edges move, so its depth changes by that edge's shift.", "The level (+1/−1) takes more than one electron at once, but there the charge 0 lies 0.03 eV higher by a hydrogen-like estimate, so near that a negative U isn't shown.", "At a charge of +1, it has 2 In at 2.19 Å, where Se had 2 In at 2.61 Å and 2 Ag at 2.63 Å (of which 2 Ag are now 3.85 to 4.02 Å away), and lies 0.9 Å off the site, and 2 Ag atoms have moved 0.6 to 0.7 Å away from the defect's site. At a charge of −1, it has 1 In at 2.07 Å and 2 Ag at 2.44 to 2.47 Å, where Se had 2 In at 2.61 Å and 2 Ag at 2.63 Å (of which 1 In is now 3.04 Å away), and lies 1.2 Å off the site, and 2 Ag atoms have moved 0.8 Å towards the defect's site.", "These energies put the crystal 12 meV per atom above its competing phases of other formulas, which is within the functional's error, so it is taken as level with them, which narrows the chemical potentials' range or fixes them.", "The level (+1/−1) lies so near the conduction-band bottom that the charge −1 may not be stable. Only the nearest neighbours are listed, so longer bonds may be left out."], "on_the_method": {"known_error": "Twenty donors' levels were 0.15 eV from measured ones on average, but the seven deeper than 0.1 eV were 0.4 off and the worst 1.4; formation energies were 0.5 eV off for Schottky and Frenkel pairs, nearly all in halides, and a like calculation of neutral oxygen vacancies was 0.8 eV off."}}, "run_times": {"this_property": ["Our DFT code, r²SCAN single point, 2 runs (8 atoms): 8 s (50 k-points) and 14 s (243 k-points) on 4 vCPUs (AMD EPYC).", "Our DFT code, r²SCAN single point with band energies, 2 runs (8 atoms, 128 k-points): 12 s (bands at 3 k-points) and 20 s (bands at 78 k-points) on 4 vCPUs (AMD EPYC).", "Our DFT code, HSE06 single point, 2 runs (8 atoms, 147 k-points): 49 to 68 s each on 16 vCPUs (AMD EPYC).", "Our DFT code, r²SCAN single point with band energies (8 atoms, 147 k-points, bands at 4 k-points): 12 s on 4 vCPUs (AMD EPYC).", "Our DFT code, r²SCAN DFPT permittivity and Born charges with their ground state (8 atoms, 36 k-points): 3.8 min on 4 vCPUs (AMD EPYC).", "Our DFT code, r²SCAN DFPT Γ-point phonons with their ground state (8 atoms, 36 k-points): 12 min on 4 vCPUs (AMD EPYC).", "pydefect, finite-size charge corrections, 10 runs: 2 to 3 s each on 4 vCPUs (AMD EPYC), summing to 22 s.", "Its runs, timed or not, include those on the perfect crystal, and any on an element, but not those behind its hull of competing phases."]}}